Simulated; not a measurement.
{"formula": "Li3Sr3Ni4N4", "space_group": "Immm", "property": "surface energy and work function", "of": {"face": "(1 0 1)", "termination": "half a plane of Sr, with Li at 0.45 Å beneath it as cut"}, "method": {"name": "r²SCAN on a slab", "program": "dft", "known_error": "In our r²SCAN tests on four faces of Fe and Ni, work functions were 0.25 to 1.0 eV too low, and Fe's mean surface energy matched measurement; other magnets' are untested."}, "notes": ["The slab was started in the crystal's magnetic order, and no other was tried at the face.", "The surface stress is rough: in our test on one face of a metal, it went from 0.8 to 1.9 N/m with the mesh and the thickness.", "The cut leaves half of one plane on each side, and a face that ends in a whole plane can have very different values.", "The cut breaks 13.3 Sr–Ni (3.13 to 3.32 Å), 6.7 Li–Ni (2.66 Å), 6.7 Sr–N (2.63 to 2.79 Å) and 3.3 Li–N (2.01 Å) bonds per nm², for the two new faces together.", "The slab is bare and stoichiometric. A learned potential (PET-OMat) chose its cut and starting positions, from which r²SCAN relaxed it. A reconstruction may have been missed, and no other thickness was tried."], "caution": "Some of these results are doubtful; see the notes after them.", "values": {"surface_energy_J_per_m2": 0.86, "work_function_eV": 2.85, "tensile_surface_stress_averaged_over_directions_N_per_m": 0.9, "outer_atoms_move_out_from_slab_middle_A": {"Sr": -0.32}}, "structure": {"cell": {"a": 4.014, "b": 6.988, "c": 16.68}, "sites": [["Li", "2a", 0, 0, 0], ["Li", "4j", 0.5, 0, 0.1159], ["Sr", "2c", 0.5, 0.5, 0], ["Sr", "4i", 0, 0, 0.2817], ["Ni", "8l", 0, 0.2502, 0.1196], ["N", "4i", 0, 0, 0.12], ["N", "4j", 0.5, 0, 0.3836]], "relaxed_in": "r²SCAN", "starting_structure": "a calculated one from the Materials Project", "slab": {"atoms": 84, "thickness_A": 11.7, "surface_cell": {"a": 9.26, "b": 13.54, "gamma": 72.9}}}, "ground_state": {"method": "r²SCAN", "program": "dft", "energy_above_hull_meV_per_atom": 0, "magnetic_order": "antiferromagnetic", "kind_of_order_is_decided_in_this_method": false}, "notes_on_the_results": {"notes": ["Those differ slightly, which adds to the error of any difference between the runs, and can by itself fail a check.", "The final run, on a finer mesh than the relaxation's, leaves forces of up to 0.19 eV/Å, so the moves are rough.", "Another cut of this face gives 0.85 J/m², as the mean of its two sides.", "The remaining notes are on the crystal's structure and ground state.", "The magnetic order is undecided, since the lowest states are too close to rank with confidence. DFT often gives a metal weak moments that the real one lacks, so this one's may not be real."]}, "run_times": {"this_property": ["The learned potential PET-OMat, first guess at the structure, which DFT may not use (28 atoms): 13 s on 4 vCPUs (AMD EPYC).", "The learned potential PET-OMat, screening and relaxations of candidate slabs, 5 runs: from 10 s (at most 96 atoms) to 7.2 min (at most 96 atoms, 8 faces) on 16 vCPUs (AMD EPYC), summing to 18 min.", "r²SCAN relaxation in a fixed cell, 2 runs (spin-polarised, cell with vacuum): 2.6 min (56 atoms, 25 k-points, 4 steps) and 39 min (84 atoms, 12 k-points, 5 steps) on 16 vCPUs (AMD EPYC).", "r²SCAN relaxation in a fixed cell (112 atoms, 12 k-points, spin-polarised, cell with vacuum, 7 steps): 37 min on 32 vCPUs (AMD EPYC).", "r²SCAN single point (56 atoms, 49 k-points, spin-polarised, cell with vacuum): 15 min on 16 vCPUs (AMD EPYC).", "r²SCAN single point, 7 runs (spin-polarised): from 2.6 min (28 atoms, 392 k-points) to 38 min (84 atoms, 24 k-points, cell with vacuum) on 16 vCPUs, summing to 1.7 h.", "r²SCAN relaxation in a fixed cell, with its SCF unconverged (84 atoms, 12 k-points, spin-polarised, cell with vacuum): 42 min on 16 vCPUs (AMD EPYC).", "r²SCAN relaxation in a fixed cell, 2 runs (12 k-points, spin-polarised, cell with vacuum): 2.1 h (112 atoms, 7 steps) and 3.9 h (84 atoms, 6 steps) on 32 vCPUs.", "Together these used 269 vCPU-hours.", "These runs were for 5 cuts of its faces together."]}}